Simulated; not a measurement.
{"formula": "LaBiAl2O6", "space_group": "Imm2", "property": "band gap", "method": {"name": "HSE06, without phonons or spin–orbit coupling, but for the values that name the coupling", "program": "dft", "known_error": "In our tests on 56 compounds of Tl, Pb or Bi, HSE06 without spin–orbit coupling missed the measured gap by 0.5 eV on average, and was usually too wide."}, "notes": ["HSE06's band edges were sought on its k-mesh, at points where the ground state's bands lie at or near their edges, and where its own levels pointed to a narrower gap. So a place that symmetry doesn't fix is usually taken from those bands, and is only rough.", "The change that spin–orbit coupling makes to the gap is from HSE06 made self-consistent with it.", "In our tests on 16 gaps under 4 eV, HSE06 with the coupling was 0.2 eV narrower than measured on average, and it can be 1 eV narrower in an ionic crystal.", "Coordinates of k are in the reciprocal axes of the conventional cell."], "values": {"band_gap_eV": 4.7, "gap_type": "indirect", "valence_top_at": "near k = (0.71, 0, 0.04)", "conduction_bottom_at": "zone-boundary point k = (0.5, 0, 0.5)", "least_direct_gap_eV": 4.92, "least_direct_gap_at": "zone-boundary point k = (0.5, 0, 0.5)", "band_gap_with_spin_orbit_eV": 4.18, "least_direct_gap_with_spin_orbit_eV": 4.38}, "structure": {"cell": {"a": 5.377, "b": 7.542, "c": 5.423}, "sites": [["La", "2a", 0, 0, 0], ["Bi", "2b", 0, 0.5, 0.0525], ["Al", "4d", 0, 0.2464, 0.4907], ["O", "2a", 0, 0, 0.4446], ["O", "2b", 0, 0.5, 0.4931], ["O", "8e", 0.2455, 0.273, 0.2273]], "relaxed_in": "r²SCAN", "starting_structure": "a calculated one, made by putting other elements into a structure from the Materials Project or the Crystallography Open Database and relaxing it with the learned potential PET-OMat"}, "ground_state": {"method": "r²SCAN", "program": "dft", "energy_above_hull_meV_per_atom": 34, "band_gap_eV": 3.91, "band_gap_with_spin_orbit_eV": 3.43, "magnetic_order": "none"}, "notes_on_the_results": {"notes": ["The remaining notes are on the crystal's structure and ground state.", "The crystal's relaxation began in space group Cm with 10 atoms in the primitive cell, and ended within 0.03 Å of the higher symmetry of space group Imm2."]}, "run_times": {"this_property": ["HSE06 single point with band energies, 2 runs (10 atoms): 12 s (3×3×3 k-mesh, bands at 3 k-points) and 17 s (48 k-points, bands at 6 k-points) on 16 vCPUs (AMD EPYC).", "HSE06+SOC single point with band energies (10 atoms, 3×3×3 k-mesh, bands at 3 k-points): 64 s on 16 vCPUs (AMD EPYC).", "Together these used 25 vCPU-minutes."]}}